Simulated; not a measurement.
{"formula": "YPdSi3", "space_group": "P2/m", "property": "relaxed structure and formation energy", "method": {"name": "r²SCAN", "program": "dft", "known_error": "On alloys and other crystals with few anions or none in our tests, it missed measured formation enthalpies by 0.05 eV per atom and volumes by 1.5% on average. Its competing phases and elements may have used any of our builds. Put on one zero, their energies agreed within 0.13 meV per atom in nine of ten, but about one magnetic run in fifty ended in another state."}, "notes": ["A learned potential took the relaxation's first steps, and DFT finished it. No distortion of lower symmetry was looked for, except any that an order of spins or orbitals brings, so the crystal may be unstable against one.", "The hull is built from a list of measured and predicted phases of these elements, in the same method. Most of those were relaxed by a learned potential and then loosely by DFT, which in a few left the potential's cell as it was.", "In our tests the cohesive energies of 22 transition metals missed by 0.4 eV per atom on average, and a compound carries its elements' errors in proportion.", "The states at the Fermi level are averaged over about 0.1 eV.", "A label such as Si1 counts that element's sites, in the structure's order.", "The formation energy is relative to hcp Y (ferromagnetic in r²SCAN, unlike the real metal; the moments lower that metal by about 40 meV per Y atom), fcc Pd (ferromagnetic in r²SCAN, unlike the real metal; the moments lower that metal by about 10 meV per Pd atom) and diamond Si."], "values": {"formation_energy_eV_per_atom": -0.673, "energy_above_hull_meV_per_atom": 42, "cohesive_energy_eV_per_atom": 5.12, "band_gap_eV": 0.0, "states_at_fermi_level_per_eV_per_atom": 0.21, "unenhanced_sommerfeld_coefficient_mJ_per_K2_per_mol_of_atoms": 0.5, "density_g_per_cm3": 5.21, "volume_Å3_per_atom": 17.83, "magnetic_order": "none", "dimensions_of_bonding": 3, "is_polar": false, "nearest_neighbours_Å": {"Si–Si": 2.34, "Pd–Si": 2.37, "Y–Pd": 3.07}, "neighbours": {"Y": "4 Pd (2 at 3.07 and 2 at 3.21 Å) and 10 Si at 3.08 to 3.49 Å", "Pd": "5 Si at 2.37 to 2.43 Å and 4 Y (2 at 3.07 and 2 at 3.21 Å)", "Si1": "3 Si (1 at 2.35 and 2 at 2.60 Å), 2 Pd at 2.42 Å and 2 Y at 3.08 and 3.49 Å [2 more Si at 3.17 Å]", "Si2": "3 Si (1 at 2.34 and 2 at 2.60 Å), 2 Pd at 2.37 and 2.43 Å and 2 Y at 3.22 Å [2 more Si at 3.17 Å]", "Si3": "1 Pd at 2.38 Å, 2 Si at 2.40 Å and 6 Y (4 at 3.08 and 2 at 3.09 Å)"}, "lowest_mixture_of_other_formulas": [{"formula": "YPdSi2", "space_group": "Pnma", "share_of_atoms": 0.8, "formation_energy_eV_per_atom": -0.893, "structure_is_by_analogy": true}, {"formula": "Si", "share_of_atoms": 0.2}], "energy_above_that_mixture_meV_per_atom": 42}, "structure": {"cell": {"a": 4.107, "b": 4.015, "c": 11.001, "beta": 100.65}, "sites": [["Y", "2m", 0.1713, 0, 0.3404], ["Pd", "2n", 0.3618, 0.5, 0.7771], ["Si", "2m", 0.4738, 0, 0.1046], ["Si", "2n", 0.0716, 0.5, 0.1081], ["Si", "2n", 0.2786, 0.5, 0.5572]], "relaxed_in": "r²SCAN", "before_relaxation": {"source": "a calculated one from the Alexandria database", "space_group": "P2/m", "cell": {"a": 4.136, "b": 4.009, "c": 11.055, "beta": 100.63}, "sites": [["Y", "2m", 0.1712, 0, 0.341], ["Pd", "2n", 0.3632, 0.5, 0.7764], ["Si", "2m", 0.4633, 0, 0.1034], ["Si", "2n", 0.0679, 0.5, 0.108], ["Si", "2n", 0.2786, 0.5, 0.5567]]}}, "notes_on_the_results": {"notes": ["Another structure of this formula, one built by analogy in space group Cmmm, lies 14 meV per atom above the crystal.", "No lower state came from starting with parallel spins."]}, "run_times": {"relaxation_and_ground_state": ["The learned potential PET-MAD, first guess at the structure, which DFT may not use (10 atoms): 10 s on 4 vCPUs (AMD EPYC).", "r²SCAN single point, 2 runs (10 atoms): 11 s (168 k-points, light settings) and 13 s (60 k-points, spin-polarised) on 4 vCPUs (AMD EPYC).", "r²SCAN single point, 3 runs (10 atoms): from 7 s (168 k-points, spin-polarised, light settings) to 9 s (480 k-points) on 16 vCPUs (AMD EPYC), summing to 25 s.", "r²SCAN relaxation, 2 runs (10 atoms): 12 s (480 k-points, 4 steps) and 13 s (243 k-points, 6 steps) on 16 vCPUs (AMD EPYC).", "r²SCAN single point with band energies (10 atoms, 240 k-points, bands at 366 k-points): 14 s on 16 vCPUs (AMD EPYC).", "Together these used 19 vCPU-minutes."]}}